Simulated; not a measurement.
{"formula": "NiPt3O6", "space_group": "Cmmm", "property": "altermagnetism and spin splitting", "method": {"name": "r²SCAN+U (U = 2.4 eV on Ni)", "program": "dft", "known_error": "Its classing of a given order agreed with a second analysis for all 137 antiferromagnets in our tests, so it is as sure as the calculated order and structure."}, "notes": ["The values leave out spin–orbit coupling.", "The remaining notes are on the crystal's structure and ground state.", "In our tests on oxides of divalent Mn or Ni, the gap in r²SCAN with a U was mostly too narrow, by up to 1.8 eV.", "r²SCAN+U can choose the wrong magnetic order, or give one to a crystal that really has none."], "values": {"is_altermagnet": false, "largest_spin_moment_within_a_sphere_μB": 1.73}, "structure": {"cell": {"a": 7.145, "b": 9.889, "c": 3.159}, "sites": [["Ni", "2a", 0, 0, 0], ["Pt", "2b", 0.5, 0, 0], ["Pt", "4f", 0.25, 0.25, 0.5], ["O", "4j", 0, 0.147, 0.5], ["O", "8p", 0.2104, 0.3727, 0]], "relaxed_in": "r²SCAN+U (U = 2.4 eV on Ni)", "starting_structure": "a calculated one from the Materials Project"}, "ground_state": {"method": "r²SCAN+U", "program": "dft", "energy_above_hull_meV_per_atom": 0, "magnetic_order": "antiferromagnetic"}, "notes_on_the_results": {"notes": ["In the calculated order, spins are opposed in all of the Ni–Ni pairs at 3.16 Å. The real crystal's pattern can be another.", "It isn't an altermagnet, since a translation takes one spin's atoms to the other's, which makes the two spins' bands the same at every k-point. None of the orders that were searched is one."]}}